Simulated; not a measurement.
{"formula": "Ca4GaSn3", "space_group": "Pmm2", "property": "optical response and colour of a metal", "method": {"name": "r²SCAN", "program": "dft", "known_error": "In our tests on 21 metals, its reflectance near 633 nm missed the measured one by 4 percentage points in the median, but by 19 to 28 in copper, TiN and AuAl₂, and in an earlier test by 38 in VN."}, "notes": ["The spectrum is that of independent particles, without local fields or spin–orbit coupling. The free electrons' damping isn't calculated, but taken as 0.1 eV. The transitions between bands are smeared by 0.1 eV, and their lifetimes, which would smooth peaks and dips, are left out.", "A reflectance is a flat surface's at normal incidence, and the colour is that of its mirror reflection in daylight. They and ε are means over polarisations. The film is free-standing and has that mean ε, and the sunlight is AM1.5G. The sphere is far smaller than the wavelength, and a value for a range is a mean over photon energy.", "The lowest plasmon is taken as the first energy at which ε₁ rises through zero with an ε₂ under 2, or under 5 if that zero is sharp. The strongest peak of energy loss can lie far higher. Over 8 eV ε₁ often grazes zero, so the plasmon can be many eV wide, and another zero could have counted. Its energy hasn't been tested against measurement."], "values": {"unscreened_plasma_energy_of_free_electrons_eV": 2.38, "least_unscreened_plasma_energy_over_polarisations_eV": 0.95, "polarisation_of_plasmon_and_onset": "along b", "lowest_plasmon_eV": 12.17, "interband_onset_eV": null, "reflectance_percent": {"450 nm": 47, "550 nm": 47, "633 nm": 42, "650 nm": 42}, "permittivity_at_633_nm": {"ε1": 9.6, "ε2": 14}, "interband_ε2": {"0.5 eV": 6.6, "0.75 eV": 6.6, "1 eV": 6.3, "1.25 eV": 11, "1.5 eV": 13, "2 eV": 14, "3 eV": 12, "5 eV": 6.1}, "colour_CIELAB": {"L*": 74, "a*": -4, "b*": -1, "C*": 5}, "sunlight_absorbed_by_an_opaque_piece_percent": 56, "daylight_through_a_10_nm_film_percent": 25, "width_of_hyperbolic_range_eV": 0.6, "absorption_of_a_small_sphere_in_water_um2_per_um3": {"400 to 700 nm": 13, "700 to 1350 nm": 5.6}, "mean_interband_ε2_from_800_to_2500_nm": 8.5}, "structure": {"cell": {"a": 4.37, "b": 4.721, "c": 11.389}, "sites": [["Ca", "1a", 0, 0, 0], ["Ca", "1b", 0, 0.5, 0.4868], ["Ca", "1c", 0.5, 0, 0.7186], ["Ca", "1d", 0.5, 0.5, 0.2243], ["Ga", "1a", 0, 0, 0.2773], ["Sn", "1b", 0, 0.5, 0.7738], ["Sn", "1c", 0.5, 0, 0.4304], ["Sn", "1d", 0.5, 0.5, 0.9404]], "relaxed_in": "r²SCAN", "starting_structure": "a calculated one from the Materials Project"}, "ground_state": {"method": "r²SCAN", "program": "dft", "energy_above_hull_meV_per_atom": 7, "magnetic_order": "none"}, "notes_on_the_results": {"notes": ["The free electrons' plasma energy is 2.38 eV (2.0 along a, 3.5 along b and 1.0 along c). The plasmon is given for light polarised along b, where the crystal conducts best. That polarisation's ε₁ first rises through zero at 1.03 eV, but with an ε₂ of 4.1 that is too damped to count as a plasmon. With such a loss a zero counts only if its width is under a fifth of its energy, and this one's width is 0.31 eV. The lowest zero that is sharp, or has little loss, is the plasmon at 12.17 eV.", "Up to 8 eV, the mean ε₂ of the transitions between bands has a local peak of 19 at 2.4 eV. For light polarised along b, the ε₂ of the transitions between bands is already over 1 at 0.3 eV, the lowest energy that is looked at, so no onset is given. A clear window, in which it stays under 1 just above the plasmon, is looked for only where the plasmon lies under 5 eV.", "At 633 nm, by axis, ε is 6.1 + 24i along a, 8.2 + 7.3i along b and 14 + 11i along c. Depending on the polarisation, it reflects 53% along a, 32% along b and 41% along c, a contrast of 22 points by the unrounded values.", "Between 0.5 and 5 eV, a small sphere of it in water absorbs with its most prominent peak at 0.93 eV, where its cross-section for each volume is 9.2 μm² per μm³ and ε is −3.2 + 4.0i for the polarisation that absorbs most. By 5 eV that cross-section has risen further, to 84. The sphere's plasmon needs ε₁ near −3.5 and a small ε₂.", "From 0.3 eV, the lowest energy that is looked at, to 0.90 eV the crystal is hyperbolic: ε₁ is negative for one polarisation and positive for another, and in both larger in size than ε₂. The loss matters least at 0.80 eV, where ε is 15 + 7.5i along a, −9.2 + 4.7i along b and 16 + 9.5i along c. Its upper end is set by the negative ε₁, and just beyond it ε is −4.0 + 4.1i along b."]}, "run_times": {"this_property": ["r²SCAN single point with independent-particle optics (8 atoms, 252 k-points, 84 empty bands, k·p interpolation between the k-points): 42 min on 4 vCPUs (Intel Xeon 6975P-C)."]}}